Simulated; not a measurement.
{"formula": "Ba3RhSn3", "space_group": "C2/m", "property": "relaxed structure and formation energy", "method": {"name": "r²SCAN", "program": "dft", "known_error": "On alloys and other crystals with few anions or none in our tests, it missed measured formation enthalpies by 0.05 eV per atom and volumes by 1.5% on average. Its competing phases and elements may have used any of our builds. Put on one zero, their energies agreed within 0.13 meV per atom in nine of ten, but about one magnetic run in fifty ended in another state."}, "notes": ["A learned potential took the relaxation's first steps, and DFT finished it. No distortion of lower symmetry was looked for, except any that an order of spins or orbitals brings, so the crystal may be unstable against one.", "The values with spin–orbit coupling rest on a further run, with no atom moved. All the others leave it out.", "The hull is built from a list of measured and predicted phases of these elements, in the same method. Most of those were relaxed by a learned potential and then loosely by DFT, which in a few left the potential's cell as it was.", "In our tests the cohesive energies of 22 transition metals missed by 0.4 eV per atom on average, and a compound carries its elements' errors in proportion.", "The states at the Fermi level are averaged over about 0.1 eV.", "A label such as Ba1 counts that element's sites, in the structure's order.", "The formation energy is relative to bcc Ba, fcc Rh and grey Sn.", "Our list of phases has no other structure of this formula, so none was compared.", "r²SCAN puts grey tin, the reference for Sn, about 0.1 eV per atom too far below white tin, the metal (against the real difference in Mehl et al., arXiv:2010.07168). So a metal's formation energy can be about 0.1 eV too high for each Sn atom, as our fit to measured intermetallics also finds, with a wide scatter. That changes its energy above the hull only where elemental Sn is a competing phase."], "structure": {"cell": {"a": 12.507, "b": 4.973, "c": 16.336, "beta": 109.46}, "sites": [["Ba", "4i", 0.009, 0, 0.3882], ["Ba", "4i", 0.1003, 0, 0.918], ["Ba", "4i", 0.2436, 0, 0.2336], ["Rh", "4i", 0.2639, 0, 0.6053], ["Sn", "4i", 0.3101, 0, 0.4567], ["Sn", "4i", 0.3948, 0, 0.922], ["Sn", "4i", 0.4488, 0, 0.7538]], "relaxed_in": "r²SCAN", "before_relaxation": {"source": "a calculated one from the Alexandria database", "space_group": "C2/m", "cell": {"a": 12.539, "b": 4.998, "c": 16.438, "beta": 109.59}, "sites": [["Ba", "4i", 0.0109, 0, 0.3875], ["Ba", "4i", 0.0999, 0, 0.9178], ["Ba", "4i", 0.2447, 0, 0.2336], ["Rh", "4i", 0.2617, 0, 0.6051], ["Sn", "4i", 0.3123, 0, 0.4571], ["Sn", "4i", 0.3938, 0, 0.9221], ["Sn", "4i", 0.4476, 0, 0.7536]]}}, "values": {"formation_energy_eV_per_atom": -0.708, "energy_above_hull_meV_per_atom": 64, "cohesive_energy_eV_per_atom": 3.76, "band_gap_eV": 0.0, "states_at_fermi_level_per_eV_per_atom": 0.42, "unenhanced_sommerfeld_coefficient_mJ_per_K2_per_mol_of_atoms": 1.0, "density_g_per_cm3": 6.04, "volume_Å3_per_atom": 34.22, "magnetic_order": "none", "formation_energy_with_spin_orbit_eV_per_atom": -0.71, "band_gap_with_spin_orbit_eV": 0.0, "states_at_fermi_level_with_spin_orbit_per_eV_per_atom": 0.43, "dimensions_of_bonding": 3, "is_polar": false, "nearest_neighbours_Å": {"Rh–Sn": 2.67, "Sn–Sn": 2.99, "Ba–Rh": 3.45, "Ba–Sn": 3.46}, "neighbours": {"Ba1": "4 Rh (1 at 3.45, 2 at 3.75 and 1 at 3.90 Å), 7 Sn at 3.55 to 3.93 Å and 3 Ba (1 at 3.73 and 2 at 4.24 Å)", "Ba2": "7 Sn (4 at 3.59, 1 at 3.66 and 2 at 3.68 Å) and 6 Ba at 4.19 to 4.55 Å", "Ba3": "6 Sn at 3.46 to 3.78 Å, 2 Rh at 3.65 Å and 6 Ba at 4.19 to 4.46 Å", "Rh": "4 Sn (1 at 2.67, 2 at 2.73 and 1 at 2.74 Å) and 5 Ba (1 at 3.45, 2 at 3.65 and 2 at 3.75 Å)", "Sn1": "3 Rh (1 at 2.67 and 2 at 2.73 Å), 2 Sn at 3.44 Å and 6 Ba at 3.46 to 3.93 Å", "Sn2": "2 Sn at 2.99 and 3.04 Å (112° apart) and 7 Ba (2 at 3.56, 4 at 3.59 and 1 at 3.66 Å)", "Sn3": "1 Rh at 2.74 Å, 1 Sn at 3.04 Å (Rh–Sn–Sn 115°) and 7 Ba at 3.51 to 3.78 Å"}, "lowest_mixture_of_other_formulas": [{"formula": "BaSn", "space_group": "Cmcm", "share_of_atoms": 0.571, "formation_energy_eV_per_atom": -0.846, "structure_is_from": "the Materials Project"}, {"formula": "BaRhSn", "space_group": "P2_1/c", "share_of_atoms": 0.429, "formation_energy_eV_per_atom": -0.675, "structure_is_from": "OQMD"}], "energy_above_that_mixture_meV_per_atom": 64}, "notes_on_the_results": {"notes": ["No lower state came from starting with parallel or opposed spins."]}, "run_times": {"relaxation_and_ground_state": ["The learned potential PET-MAD, first guess at the structure, which DFT may not use (14 atoms): 8 s on 4 vCPUs (Intel Xeon).", "r²SCAN single point (14 atoms, 25 k-points, spin-polarised): 33 s on 4 vCPUs (Intel Xeon).", "r²SCAN single point, 10 runs: from 6 s (14 atoms, 100 k-points, light settings) to 28 s (14 atoms, 100 k-points, spin-polarised, light settings) on 16 vCPUs, summing to 2.9 min.", "r²SCAN relaxation (14 atoms, 108 k-points, 6 steps): 21 s on 16 vCPUs (AMD EPYC).", "r²SCAN single point with band energies (14 atoms, 120 k-points, bands at 144 k-points): 48 s on 16 vCPUs (Intel Xeon).", "r²SCAN single point with density of states (14 atoms, 54 k-points, 432-point k-mesh for the density of states): 30 s on 16 vCPUs (Intel Xeon).", "r²SCAN+SOC single point with density of states (14 atoms, 54 k-points, 432-point k-mesh for the density of states): 52 s on 16 vCPUs (AMD EPYC).", "Together these used 90 vCPU-minutes."]}}